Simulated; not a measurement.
{"formula": "CsGeBr3", "space_group": "R3m", "property": "surface energy and band edges", "of": {"face": "(2 1 -3 1)", "terminations": ["GeBr, with Br at 0.12 Å beneath it as cut", "CsBr, with Br at 1.12 Å beneath it as cut"]}, "method": {"name": "r²SCAN+rVV10 on a slab", "program": "dft"}, "notes": ["The cut breaks 14.2 Cs–Br (3.92 to 4.01 Å) and 1.4 Ge–Br (2.55 Å) bonds per nm², besides 2.8 Ge–Br (3.05 Å) contacts, for the two new faces together.", "The slab's two sides differ, so its energy and stress are their means, and any pair of numbers is in the order of the terminations.", "The slab is bare and stoichiometric. A learned potential (PET-OMat) chose its cut.", "The remaining notes are on the crystal's structure and ground state.", "The gap of a halide in r²SCAN+rVV10 is typically 25 to 35% too narrow, by our tests."], "caution": "Some of these results are doubtful; see the notes after them.", "structure": {"cell": {"a": 7.827, "c": 9.849}, "sites": [["Cs", "3a", 0, 0, 0], ["Ge", "3a", 0, 0, 0.4767], ["Br", "9b", 0.1606, 0.8394, 0.3423]], "relaxed_in": "r²SCAN+rVV10", "starting_structure": "a calculated one from the Materials Project", "slab": {"atoms": 45, "thickness_A": 22.3, "surface_cell": {"a": 5.59, "b": 12.58, "gamma": 88.6}}}, "values": {"mean_surface_energy_J_per_m2": null, "ionisation_energy_eV": null, "electron_affinity_eV": null}, "ground_state": {"method": "r²SCAN+rVV10", "program": "dft", "energy_above_hull_meV_per_atom": 0, "magnetic_order": "none"}, "notes_on_the_results": {"notes": ["As cut, the slab has an electric field inside, from a polar cut or from charge that passes between its sides, and it wasn't relaxed. Another termination of this face needn't have one. Such a field tilts a slab's levels, and makes its energy depend on its thickness. So its figures are unreliable, and none is given as a value."], "on_the_method": {"known_error": "None applies, since it gives no value."}}, "run_times": {"this_property": ["The learned potential PET-OMat, first guess at the structure, which DFT may not use (5 atoms): 13 s on 4 vCPUs (AMD EPYC).", "The learned potential PET-OMat, screening and relaxations of candidate slabs, 5 runs (at most 128 atoms): from 53 s (1 face) to 2.7 min (12 faces) on 16 vCPUs (AMD EPYC), summing to 6.5 min.", "r²SCAN+rVV10 relaxation in a fixed cell, 2 runs (9 k-points, cell with vacuum): 30 s (20 atoms, 6 steps) and 47 s (30 atoms, 4 steps) on 16 vCPUs.", "r²SCAN+rVV10 single point, 10 runs (cell with vacuum): from 15 s (20 atoms, 16 k-points) to 63 s (20 atoms, 100 k-points) on 16 vCPUs (Intel Xeon), summing to 5.5 min.", "r²SCAN+rVV10 single point, 7 runs: from 5 s (5 atoms, 80 k-points) to 77 s (5 atoms, 1,200 k-points) on 4 vCPUs (Intel Xeon), summing to 2.5 min.", "r²SCAN+rVV10 single point with band energies (30 atoms, 12 k-points, bands at 29 k-points, cell with vacuum): 60 s on 16 vCPUs (AMD EPYC).", "r²SCAN+rVV10 single point with band energies, 2 runs (5 atoms, bands at 1 k-point): 7 s (108 k-points) and 7 s (54 k-points) on 4 vCPUs (Intel Xeon).", "HSE06 single point with band energies (5 atoms, 108 k-points, bands at 1 k-point): 16 s on 16 vCPUs (AMD EPYC).", "HSE06 single point (20 atoms, 6 k-points, cell with vacuum): 44 s on 16 vCPUs (Intel Xeon).", "Together these used 4.3 vCPU-hours.", "These runs were for 8 cuts of its faces together."]}}